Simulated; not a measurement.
{"formula": "Ni2Cu2Zn", "space_group": "C2/m", "property": "orbital make-up of the electronic states", "method": {"name": "r²SCAN, with Löwdin's projections of the states", "program": "our DFT code", "known_error": "In our tests on 61 crystals, our DFT code and VASP agreed within 0.05 eV on a centre and 1 point on a share nine times in ten, but another choice of orbitals often changes a share by 10 to 60% of itself, and typically moves a centre by 0.1 eV, or by 0.3 for an early metal's d and 0.7 for a metal's p."}, "notes": ["Our DFT code projects the states on free atoms' orbitals, made orthogonal by Löwdin's method, and our own script averages over energy, so counts and shares are approximate.", "A shell's centre is the mean energy of the middle 80% of its filled states, over all its element's atoms, and its marks are the means around their 10% and 90% points. Its count includes its share of the bonds, so a formally empty shell has one too.", "In our tests against measurement (in arXiv:1505.05245 and arXiv:2007.11150), r²SCAN put the d states of Zn and Cd 1.6 to 3.2 eV too high.", "Energies are from the Fermi level, and states are counted down to −12 eV, or −17 for Zn 3d. A shell may have gaps between its marks, so its centre is a mean and needn't be a level. Weight in a distant band can pull a mark far out, and the centre too.", "Densities of states are of both spins, and are converged to about 5%, except beside narrow peaks and in dips. Those at the Fermi level are averaged over about 0.1 eV, so beside a steep edge they take in its tail.", "The rest of the states lies in shells that aren't named, such as most elements' outer s, or in no orbital, as between the atoms. Most metals' empty p shells aren't projected on, so their neighbours' counts and shares take in part of that weight."], "values": {"filled_shells": {"Ni 3d": {"electrons_per_atom": 9.0, "centre_eV": -1.56, "lower_mark_eV": -3.6, "upper_mark_eV": -0.5}, "Cu 3d": {"electrons_per_atom": 9.8, "centre_eV": -3.18, "lower_mark_eV": -4.4, "upper_mark_eV": -1.6}, "Zn 3d": {"electrons_per_atom": 10.0, "centre_eV": -7.51, "lower_mark_eV": -7.7, "upper_mark_eV": -6.8}}, "states_at_the_fermi_level_per_eV_per_atom": 0.58, "mean_states_per_eV_per_atom_in_ranges_from_the_fermi_level": {"−1.5 to 0 eV": 1.56, "−0.3 to 0 eV": 0.73, "0 to 0.3 eV": 0.47, "0 to 1.5 eV": 0.36}, "shares_at_the_fermi_level_percent": {"Ni 3d": 64, "Cu 3d": 9, "the rest": 26}, "states_at_the_fermi_level_per_eV_per_atom_of_its_element": {"Ni 3d": 0.94, "Cu 3d": 0.13, "Zn 3d": 0.011}}, "structure": {"cell": {"a": 7.924, "b": 3.589, "c": 5.596, "beta": 134.96}, "sites": [["Ni", "4i", 0.4001, 0, 0.2015], ["Cu", "4i", 0.1975, 0, 0.6008], ["Zn", "2a", 0, 0, 0]], "relaxed_in": "r²SCAN", "starting_structure": "a calculated one from the Alexandria database"}, "ground_state": {"method": "r²SCAN", "program": "our DFT code", "energy_above_hull_meV_per_atom": 44, "magnetic_order": "none"}, "notes_on_the_results": {"notes": ["Within 1.5 eV of the Fermi level the density of states, per eV and atom and averaged over about 0.1 eV, is highest (2.58) at −0.80 eV. Within 1.5 eV of the Fermi level it is lowest (0.29) at the upper end of that range."]}, "run_times": {"this_property": ["Our DFT code, r²SCAN single point with density of states (5 atoms, 12×12×12 k-mesh, 22×22×22 k-mesh for the density of states): 47 s on 16 vCPUs (AMD EPYC)."]}}